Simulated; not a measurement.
{"formula": "Sc2GeP", "space_group": "Cmcm", "property": "orbital make-up of the electronic states", "method": {"name": "r²SCAN, with Löwdin's projections of the states", "program": "our DFT code", "known_error": "In our tests on 61 crystals, our DFT code and VASP agreed within 0.05 eV on a centre and 1 point on a share nine times in ten, but another choice of orbitals often changes a share by 10 to 60% of itself, and typically moves a centre by 0.1 eV, or by 0.3 for an early metal's d and 0.7 for a metal's p."}, "notes": ["Our DFT code projects the states on free atoms' orbitals, made orthogonal by Löwdin's method, and our own script averages over energy, so counts and shares are approximate.", "A shell's centre is the mean energy of the middle 80% of its filled states, over all its element's atoms, and its marks are the means around their 10% and 90% points. Its count includes its share of the bonds, so a formally empty shell has one too.", "Energies are from the Fermi level, and states are counted down to −17 eV. A shell may have gaps between its marks, so its centre is a mean and needn't be a level. Weight in a distant band can pull a mark far out, and the centre too.", "Densities of states are of both spins, and are converged to about 5%, except beside narrow peaks and in dips. Those at the Fermi level are averaged over about 0.1 eV, so beside a steep edge they take in its tail.", "The rest of the states lies in shells that aren't named, such as most elements' outer s, or in no orbital, as between the atoms. Most metals' empty p shells aren't projected on, so their neighbours' counts and shares take in part of that weight.", "The d shell of Sc is wide enough to take in part of the neighbours' states, so its weight in the filled states and at the Fermi level can be too high."], "structure": {"cell": {"a": 3.905, "b": 20.785, "c": 3.756}, "sites": [["Sc", "4c", 0, 0.0658, 0.25], ["Sc", "4c", 0, 0.3125, 0.25], ["Ge", "4c", 0, 0.4556, 0.25], ["P", "4c", 0, 0.1877, 0.25]], "relaxed_in": "r²SCAN", "starting_structure": "a calculated one from the Alexandria database"}, "values": {"filled_shells": {"Sc 3d": {"electrons_per_atom": 1.9, "centre_eV": -2.34, "lower_mark_eV": null, "upper_mark_eV": -0.4}, "Ge 4s": {"electrons_per_atom": 1.4, "centre_eV": -8.91, "lower_mark_eV": -11.2, "upper_mark_eV": -5.3}, "Ge 4p": {"electrons_per_atom": 3.1, "centre_eV": -2.98, "lower_mark_eV": null, "upper_mark_eV": -1.1}, "P 3p": {"electrons_per_atom": 4.1, "centre_eV": -2.9, "lower_mark_eV": -4.3, "upper_mark_eV": -1.8}}, "states_at_the_fermi_level_per_eV_per_atom": 0.32, "mean_states_per_eV_per_atom_in_ranges_from_the_fermi_level": {"−1.5 to 0 eV": 0.28, "−0.3 to 0 eV": 0.33, "0 to 0.3 eV": 0.32, "0 to 1.5 eV": 0.45}, "shares_at_the_fermi_level_percent": {"Sc 3d": 72, "Ge 4p": 19, "P 3p": 4, "the rest": 4}, "states_at_the_fermi_level_per_eV_per_atom_of_its_element": {"Sc 3d": 0.46, "Ge 4s": 0.004, "Ge 4p": 0.24, "P 3p": 0.046}}, "ground_state": {"method": "r²SCAN", "program": "our DFT code", "energy_above_hull_meV_per_atom": 5, "magnetic_order": "none"}, "notes_on_the_results": {"notes": ["Part of Sc 3d lies far down, among the s bands, which pull its lower mark down to −7.0 eV, so that isn't given as a value.", "Part of Ge 4p lies far down, among the s bands, which pull its lower mark down to −6.6 eV, so that isn't given as a value.", "Within 1.5 eV of the Fermi level the density of states, per eV and atom and averaged over about 0.1 eV, is highest (0.95) at +1.45 eV. Within 1.5 eV of the Fermi level it is lowest (0.12) at −1.00 eV."]}, "run_times": {"this_property": ["Our DFT code, r²SCAN single point with density of states (8 atoms, 810 k-points, 5,202-point k-mesh for the density of states): 39 s on 16 vCPUs (AMD EPYC)."]}}